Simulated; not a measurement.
{"formula": "Ba2YNpO6", "space_group": "C2/m", "property": "Mössbauer parameters", "of": {"nucleus": "237Np"}, "method": {"name": "r²SCAN", "program": "dft", "known_error": "In our tests its isomer shifts missed 6 measured ones by 6 mm/s on average, of a range of 92."}, "notes": ["The parameters are for atoms at rest. They are calculated with harder PAW data than usual. Velocities are for the γ ray of 59.54 keV. They are calculated without the U, on the structure and in the magnetic order that r²SCAN+U gave. The coupling is eQVzz, for the ground level's tabulated quadrupole moment Q of +3886 mb (Stone, IAEA, INDC(NDS)-0833, 2021).", "The isomer shift is against NpAl₂, from the density at the nucleus by a straight line that is fitted to the measured shifts of 6 sites. So few sites, of which only one is in a metal, make the known error itself unsure. The one of Np(VI) was missed by 16 mm/s when it was left out of the fit. We haven't compared this nucleus's calculated couplings with measured ones.", "Spin–orbit coupling is left out, which can move the gradients at and beside Np. In our tests it moved some heavy elements' by next to nothing, and Bi's in Bi₂Se₃ by over half.", "The gradients are those of the magnetic state, whose order, uneven filling of the orbitals or slight distortion can give a site a gradient or an asymmetry that the structure's symmetry forbids.", "The remaining notes are on the crystal's structure and ground state.", "The ground state's moments on neptunium are the spins alone, without the orbital moments that spin–orbit coupling brings. The real moments on neptunium, and their order, may be quite different, or they may vanish.", "With spin–orbit coupling a gap in r²SCAN+U is usually too narrow, so it needn't be nearer the real one than the gap without.", "r²SCAN+U can choose the wrong magnetic order, or give one to a crystal that really has none."], "caution": "The crystal's structure or ground state is in some doubt; see the notes after the results.", "values": {"sites": {"Np": {"isomer_shift_mm_per_s": -39, "quadrupole_coupling_mm_per_s": null}}}, "structure": {"cell": {"a": 10.603, "b": 6.123, "c": 6.192, "beta": 125.43}, "sites": [["Ba", "4i", 0.2511, 0, 0.7582], ["Y", "2a", 0, 0, 0], ["Np", "2d", 0, 0.5, 0.5], ["O", "4i", 0.2573, 0, 0.3267], ["O", "8j", 0.0397, 0.2563, 0.7842]], "relaxed_in": "r²SCAN+U (U = 1 eV on Np)", "starting_structure": "a calculated one from the Alexandria database"}, "ground_state": {"method": "r²SCAN+U", "program": "dft", "energy_above_hull_meV_per_atom": 0, "magnetic_order": "antiferromagnetic"}, "notes_on_the_results": {"notes": ["At Np the calculation gives a quadrupole coupling eQVzz of −11.80 mm/s, from Vzz = −6.03 at 68° to its shortest bond (to O) and η = 0.11, with Vzz in 10²¹ V/m².", "No quadrupole coupling is given as a value, since the f shell may be partly filled, and this calculation can't be relied on for which of its orbitals are filled.", "No hyperfine field is given, since at Np it usually comes mostly from the 5f electrons' orbital moment, which needs spin–orbit coupling.", "The remaining notes are on the crystal's structure and ground state.", "The crystal's relaxation began in space group I4/m with 10 atoms in the primitive cell, and didn't keep that symmetry.", "The electrons with a U may settle in several states, and this is the lowest that a search found in this cell. An order of f orbitals can distort a crystal far more here than it really does."]}, "run_times": {"this_property": ["r²SCAN single point, 2 runs (20 atoms, spin-polarised): 20 s (32 k-points) and 48 s (108 k-points) on 16 vCPUs (AMD EPYC).", "r²SCAN single point with electric field gradients (20 atoms, 108 k-points, spin-polarised, 800 eV cutoff): 7.3 min on 16 vCPUs (Intel Xeon).", "Together these used 2.3 vCPU-hours."]}}